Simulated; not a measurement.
{"formula": "C6H12N2NiO6", "space_group": "P2_1", "property": "orbital make-up of the electronic states", "method": {"name": "r²SCAN+U+rVV10 (U = 2.4 eV on Ni), with Löwdin's projections of the states", "program": "our DFT code", "known_error": "In our tests on eleven compounds of Cr to Ni, VASP's U, which acts on other orbitals than our DFT code's, gave the d states 1 to 9 points more of the valence edge, in one made the lowest empty state another band's, and moved the d states' centre up by up to 0.4 eV and the anion's p down by up to 0.6 in the five where those were compared, while another choice of orbitals often changes a share by 10 to 60% of itself."}, "notes": ["Our DFT code projects the states on free atoms' orbitals, made orthogonal by Löwdin's method, and our own script averages over energy, so counts and shares are approximate.", "A shell's centre is the mean energy of the middle 80% of its filled states, over all its element's atoms, and its marks are the means around their 10% and 90% points. Its count includes its share of the bonds, so a formally empty shell has one too.", "Energies are from the valence-band top, and states are counted down to −12 eV. A shell may have gaps between its marks, so its centre is a mean and needn't be a level. Weight in a distant band can pull a mark far out, and the centre too.", "The U lowers the filled states of the shell that it acts on and raises the empty ones, so these figures depend on its size.", "The shares of the highest filled and the lowest empty state are means over any states that are degenerate with them. Those within 0.3 eV can differ, since a flatter band nearby can outweigh that state.", "The rest of the states lies in shells that aren't named, such as most elements' outer s, or in no orbital, as between the atoms. Most metals' empty p shells aren't projected on, so their neighbours' counts and shares take in part of that weight.", "The remaining notes are on the crystal's structure and ground state.", "In our tests on oxides of divalent Mn or Ni, the gap in r²SCAN with a U was mostly too narrow, by up to 1.8 eV.", "r²SCAN+U+rVV10 can choose the wrong magnetic order, or give one to a crystal that really has none."], "caution": "Some of these results are doubtful; see the notes after them.", "structure": {"cell": {"a": 5.623, "b": 8.124, "c": 9.776, "beta": 91.33}, "sites": [["N", "2a", 0.0401, 0, 0.3734], ["N", "2a", 0.3028, 0.0322, 0.0816], ["H", "2a", 0.0743, 0.1166, 0.69], ["H", "2a", 0.1044, 0.8821, 0.3757], ["H", "2a", 0.0879, 0.3955, 0.3713], ["H", "2a", 0.1555, 0.0724, 0.4291], ["H", "2a", 0.2378, 0.9368, 0.023], ["H", "2a", 0.2881, 0.3862, 0.5948], ["H", "2a", 0.3194, 0.904, 0.7673], ["H", "2a", 0.3644, 0.5009, 0.372], ["H", "2a", 0.3746, 0.52, 0.122], ["H", "2a", 0.4485, 0.9896, 0.1343], ["H", "2a", 0.4576, 0.7051, 0.2041], ["H", "2a", 0.4825, 0.7362, 0.9542], ["Ni", "2a", -0.0013, 0.0919, 0.1816], ["C", "2a", 0.1835, 0.5044, 0.4094], ["C", "2a", 0.1699, 0.2827, 0.9632], ["C", "2a", 0.1962, 0.4998, 0.5644], ["C", "2a", 0.3488, 0.6421, 0.6207], ["C", "2a", 0.3786, 0.1663, 0.9915], ["C", "2a", 0.4758, 0.103, 0.8571], ["O", "2a", 0.0221, 0.7574, 0.9757], ["O", "2a", 0.0655, 0.6503, 0.365], ["O", "2a", 0.2055, 0.3995, 0.8816], ["O", "2a", 0.2815, 0.704, 0.7358], ["O", "2a", 0.2887, 0.022, 0.7846], ["O", "2a", 0.474, 0.1877, 0.44]], "relaxed_in": "r²SCAN+U+rVV10 (U = 2.4 eV on Ni)", "starting_structure": "a measured one from the Crystallography Open Database"}, "values": {"filled_shells": {"N 2p": {"electrons_per_atom": 4.1, "centre_eV": -5.49, "lower_mark_eV": -8.7, "upper_mark_eV": -1.8}, "H 1s": {"electrons_per_atom": 0.6, "centre_eV": -6.19, "lower_mark_eV": -10.2, "upper_mark_eV": -2.4}, "Ni 3d": {"electrons_per_atom": 8.2, "centre_eV": -3.01, "lower_mark_eV": -5.5, "upper_mark_eV": -1.5}, "C 2p": {"electrons_per_atom": 2.4, "centre_eV": -5.95, "lower_mark_eV": -9.4, "upper_mark_eV": -2.4}, "O 2p": {"electrons_per_atom": 4.8, "centre_eV": -4.01, "lower_mark_eV": -8.2, "upper_mark_eV": -1.2}}, "shares_within_0.3_eV_of_the_valence_band_top_percent": {"O 2p": 39, "N 2p": 29, "Ni 3d": 19, "C 2p": 5, "H 1s": 2, "the rest": 6}, "shares_within_0.3_eV_of_the_conduction_band_bottom_percent": {"Ni 3d": 81, "O 2p": 5, "C 2p": 1, "N 2p": 1, "H 1s": 1, "the rest": 10}, "shares_of_the_highest_filled_state_percent": {"O 2p": 42, "N 2p": 29, "Ni 3d": 17, "C 2p": 6, "H 1s": 2, "the rest": 5}, "shares_of_the_lowest_empty_state_percent": {"Ni 3d": 82, "O 2p": 5, "C 2p": 2, "N 2p": 1, "H 1s": 1, "the rest": 10}, "other_spins_edge_below_the_valence_band_top_eV": 0.58, "other_spins_edge_above_the_conduction_band_bottom_eV": 1.37, "top_and_bottom_have_opposite_spins": true}, "ground_state": {"method": "r²SCAN+U+rVV10", "program": "our DFT code", "energy_above_hull_meV_per_atom": 141, "magnetic_order": "ferromagnetic", "kind_of_order_is_decided_in_this_method": false}, "notes_on_the_results": {"notes": ["What a shell has below the lowest energy that is counted, as in the 2s bands of N, O and F, is left out, so its count can be short. That limit may run through a band here, so the marks and centres of H 1s may depend on it.", "The remaining notes are on the crystal's structure and ground state.", "The magnetic order is undecided, since the lowest states are too close to rank with confidence."]}, "run_times": {"this_property": ["Our DFT code, r²SCAN+U+rVV10 single point with density of states (54 atoms, 45 k-points, 420-point k-mesh for the density of states, spin-polarised): 4.9 min on 16 vCPUs (AMD EPYC)."]}}